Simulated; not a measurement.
{"formula": "Cs6AlAs3", "space_group": "P2_1/m", "property": "refractive index and optical absorption", "method": {"name": "r²SCAN+rVV10 by independent particles, moved to HSE06's gap, without excitons, local fields, phonons or spin–orbit coupling", "program": "dft", "known_error": "In our tests on 54 crystals with direct gaps over 1.2 eV, it missed the refractive index measured below the gap by 3% on average, while Abbe numbers were about a quarter too high, and absorption near the edge was often only half the measured."}, "notes": ["The onsets share the error of HSE06's gap. In our tests on 150 semiconductors to which it gave 1 to 4 eV, HSE06 missed the measured gap by 0.3 eV on average, and was up to about 1 eV too narrow in ionic ones.", "The remaining notes are on the crystal's structure and ground state.", "The gap in r²SCAN+rVV10 is typically 20 to 30% too narrow, by our tests."], "structure": {"cell": {"a": 10.245, "b": 6.253, "c": 11.94, "beta": 101.23}, "sites": [["Cs", "2e", 0.042, 0.25, 0.077], ["Cs", "2e", 0.0549, 0.25, 0.4491], ["Cs", "2e", 0.3696, 0.25, 0.983], ["Cs", "2e", 0.3864, 0.25, 0.3238], ["Cs", "2e", 0.4009, 0.25, 0.6356], ["Cs", "2e", 0.7476, 0.25, 0.2183], ["Al", "2e", 0.8272, 0.25, 0.7222], ["As", "2e", 0.0682, 0.25, 0.7677], ["As", "2e", 0.695, 0.25, 0.8743], ["As", "2e", 0.7144, 0.25, 0.5235]], "relaxed_in": "r²SCAN+rVV10", "starting_structure": "a guess, made by putting other elements into another crystal's structure, and relaxing or resizing it with learned potentials"}, "values": {"refractive_index_at_long_wavelengths": 2.61, "electronic_permittivity": 6.8, "refractive_index_at_589_nm": 3.39, "refractive_index_at_589_nm_by_polarisation": {"along b": 3.03, "at 10° from c": 3.3, "nearly perpendicular to the bc plane": 3.83}, "birefringence_at_long_wavelengths": 0.245, "birefringence_at_589_nm": 0.806, "abbe_number": null, "onset_of_direct_absorption_at_1_per_μm_eV": 1.81, "onset_above_band_gap_eV": 0.43, "onset_of_direct_absorption_at_10_per_μm_eV": 2.04, "direct_absorption_at_589_nm_per_μm": 15, "efficiency_of_an_ideal_solar_cell_0.5_μm_thick_by_direct_absorption_percent": 20.7}, "ground_state": {"method": "r²SCAN+rVV10", "program": "dft", "energy_above_hull_meV_per_atom": 0, "magnetic_order": "none"}, "notes_on_the_results": {"notes": ["Every transition is moved up by 0.26 eV, which makes the least direct gap 1.49 eV, as in HSE06. The band gap in HSE06 is 1.38 eV, and without phonons nothing is absorbed between the two.", "The transition across r²SCAN+rVV10's least direct gap, at Γ, is weak: its Kane energy 2|p|²/m is 0.14 eV, as a mean over polarisations. The first transition at that point whose mean Kane energy is 1 eV or more lies 0.37 eV higher.", "Direct absorption that is under 1 per μm, but can still matter in a thick piece, begins at the least direct gap of 1.49 eV.", "Some polarisation reaches 1 per μm at 1.77 eV, and at 1.91 eV all of them do, a spread of 0.15 eV. The first polarisation lies at 35° from a and the last along b, 90° apart.", "Up to 8 eV, the mean ε₂, smoothed by 0.1 eV, has peaks of 7.9 at 3.4 eV and 6.9 at 4.4 eV.", "Light of 589 nm lies above the direct gap, so the index there is the real part of a complex one, which we haven't tested and which can change fast with the wavelength. The mean index doesn't rise from 656 nm to 486, where it is 3.33 and 3.06, so it has no Abbe number.", "Sunlight (AM1.5G) offers 33.6 mA/cm² above the band gap of 1.38 eV, of which a film 500 nm thick on a mirror, with no reflection at its front, absorbs 21.0 by direct transitions. With only the radiative loss of a perfect absorber with that gap, a film's efficiency would be 20.7%."]}, "run_times": {"this_property": ["HSE06 single point with band energies (20 atoms, 18 k-points, bands at 6 k-points): 33 s on 32 vCPUs (Intel Xeon).", "r²SCAN+rVV10 single point with independent-particle optics (20 atoms, 24 k-points, 12-point k-mesh for the optics, 228 bands, k·p interpolation between the k-points): 49 s on 16 vCPUs (Intel Xeon).", "r²SCAN+rVV10 single point with independent-particle optics (20 atoms, 24 k-points, 1 k-point for the optics, 35 empty bands): 44 s on 16 vCPUs (Intel Xeon).", "Together these used 42 vCPU-minutes."]}}